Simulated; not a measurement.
{"formula": "PdPt2AgB", "space_group": "P4/mmm", "property": "relaxed structure and formation energy", "method": {"name": "r²SCAN", "program": "our DFT code", "known_error": "On alloys and other crystals with few anions or none in our tests, it missed measured formation enthalpies by 0.05 eV per atom and volumes by 1.5% on average. Its competing phases and elements may have used any of our builds. Put on one zero, their energies agreed within 0.13 meV per atom in nine of ten, but about one magnetic run in fifty ended in another state."}, "notes": ["A learned potential took the relaxation's first steps, and DFT finished it. No distortion of lower symmetry was looked for, except any that an order of spins or orbitals brings, so the crystal may be unstable against one.", "The values with spin–orbit coupling rest on a further run, with no atom moved. All the others leave it out. In our tests on six compounds, our DFT code and VASP differed by 0.01 eV per atom on average in the coupling's effect on the formation energy.", "The hull is built from a list of measured and predicted phases of these elements, in the same method. Most of those were relaxed by a learned potential and then loosely by DFT, which in a few left the potential's cell as it was.", "In our tests the cohesive energies of 22 transition metals missed by 0.4 eV per atom on average, and a compound carries its elements' errors in proportion.", "The states at the Fermi level are averaged over about 0.1 eV.", "Our list of phases has no other structure of this formula, so none was compared."], "values": {"formation_energy_eV_per_atom": -0.172, "energy_above_hull_meV_per_atom": 75, "cohesive_energy_eV_per_atom": 5.08, "band_gap_eV": 0.0, "states_at_fermi_level_per_eV_per_atom": 0.11, "unenhanced_sommerfeld_coefficient_mJ_per_K2_per_mol_of_atoms": 0.25, "density_g_per_cm3": 14.02, "volume_Å3_per_atom": 14.57, "magnetic_order": "none", "formation_energy_with_spin_orbit_eV_per_atom": -0.15, "band_gap_with_spin_orbit_eV": 0.0, "states_at_fermi_level_with_spin_orbit_per_eV_per_atom": 0.1, "dimensions_of_bonding": 3, "is_polar": false, "nearest_neighbours_Å": {"Pt–B": 2.07, "Pd–B": 2.12, "Pd–Ag": 2.93}, "neighbours": {"Pd": "2 B at 2.12 Å (180° apart), 4 Ag at 2.93 Å and 8 Pt at 2.97 Å", "Pt": "2 B at 2.07 Å (180° apart), 4 Pt at 2.93 Å, 4 Pd at 2.97 Å and 4 Ag at 2.97 Å", "Ag": "4 Pd at 2.93 Å and 8 Pt at 2.97 Å [cuboctahedron]", "B": "4 Pt at 2.07 Å and 2 Pd at 2.12 Å [BPt₄Pd₂ octahedron]"}, "lowest_mixture_of_other_formulas": [{"formula": "Pt3AgB", "space_group": "C2/m", "share_of_atoms": 0.545, "formation_energy_eV_per_atom": -0.258, "structure_is_from": "OQMD"}, {"formula": "PdPtB", "space_group": "Pmn2_1", "share_of_atoms": 0.218, "formation_energy_eV_per_atom": -0.314, "structure_is_from": "Alexandria"}, {"formula": "Pd6Ag2B", "space_group": "Fm-3m", "share_of_atoms": 0.164, "formation_energy_eV_per_atom": -0.199, "structure_is_from": "Alexandria"}, {"formula": "PdAg3", "space_group": "P4/mmm", "share_of_atoms": 0.073, "formation_energy_eV_per_atom": -0.075, "structure_is_by_analogy": true}], "energy_above_that_mixture_meV_per_atom": 75}, "structure": {"cell": {"a": 4.143, "c": 4.245}, "sites": [["Pd", "1a", 0, 0, 0], ["Pt", "2e", 0, 0.5, 0.5], ["Ag", "1c", 0.5, 0.5, 0], ["B", "1b", 0, 0, 0.5]], "relaxed_in": "r²SCAN", "before_relaxation": {"source": "a calculated one from the Alexandria database", "space_group": "P4/mmm", "cell": {"a": 4.181, "c": 4.282}, "sites": [["Pd", "1a", 0, 0, 0], ["Pt", "2e", 0, 0.5, 0.5], ["Ag", "1c", 0.5, 0.5, 0], ["B", "1b", 0, 0, 0.5]]}}, "notes_on_the_results": {"notes": ["The formation energy is relative to fcc Pd (ferromagnetic in r²SCAN, unlike the real metal; the moments lower that metal by about 10 meV per Pd atom), fcc Pt, fcc Ag and α-rhombohedral B.", "No lower state came from starting with parallel spins.", "Its electrons could fill whole bands, but these overlap the next by at least 1.20 eV."]}, "run_times": {"relaxation_and_ground_state": ["The learned potential PET-MAD, first guess at the structure, which DFT may not use (5 atoms): 14 s on 4 vCPUs (AMD EPYC).", "Our DFT code, r²SCAN single point, 5 runs (5 atoms): from 6 s (432 k-points, light settings) to 10 s (1,152 k-points) on 4 vCPUs (Intel Xeon), summing to 41 s.", "Our DFT code, r²SCAN relaxation (5 atoms, 490 k-points, 5 steps): 10 s on 4 vCPUs (Intel Xeon).", "Our DFT code, r²SCAN single point with band energies (5 atoms, 588 k-points, bands at 270 k-points): 10 s on 4 vCPUs (Intel Xeon).", "Our DFT code, r²SCAN single point with density of states (5 atoms, 250 k-points, 2,000-point k-mesh for the density of states): 11 s on 4 vCPUs (Intel Xeon).", "Our DFT code, r²SCAN+SOC single point with density of states (5 atoms, 250 k-points, 2,000-point k-mesh for the density of states): 20 s on 16 vCPUs (Intel Xeon).", "Together these used 11 vCPU-minutes."]}}